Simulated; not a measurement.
{"formula": "AgInTeS", "space_group": "I2_12_12_1", "property": "orbital make-up of the electronic states", "method": {"name": "r²SCAN+rVV10, with Löwdin's projections of the states", "program": "our DFT code", "known_error": "In our tests on 61 crystals, our DFT code and VASP agreed within 0.05 eV on a centre and 1 point on a share nine times in ten, but another choice of orbitals often changes a share by 10 to 60% of itself, and typically moves a centre by 0.1 eV, or by 0.3 for an early metal's d and 0.7 for a metal's p."}, "notes": ["Our DFT code projects the states on free atoms' orbitals, made orthogonal by Löwdin's method, and our own script averages over energy, so counts and shares are approximate.", "A shell's centre is the mean energy of the middle 80% of its filled states, over all its element's atoms, and its marks are the means around their 10% and 90% points. Its count includes its share of the bonds, so a formally empty shell has one too.", "Energies are from the valence-band top, and states are counted down to −12 eV, or −17 for In 5s, In 5p, Te 5s, Te 5p and S 3p. A shell may have gaps between its marks, so its centre is a mean and needn't be a level. Weight in a distant band can pull a mark far out, and the centre too.", "The shares of the highest filled and the lowest empty state are means over any states that are degenerate with them. Those within 0.3 eV can differ, since a flatter band nearby can outweigh that state.", "These states are calculated without spin–orbit coupling, which would split In 5p and Te 5p.", "The remaining notes are on the crystal's structure and ground state.", "r²SCAN+rVV10 puts Cu's and Ag's filled d levels too high, so such a compound's gap is typically 0.6 to 1.1 eV too narrow, and can close.", "With spin–orbit coupling a gap in r²SCAN+rVV10 is usually too narrow, so it needn't be nearer the real one than the gap without."], "caution": "Some of these results are doubtful; see the notes after them.", "structure": {"cell": {"a": 6.017, "b": 6.318, "c": 11.949}, "sites": [["Ag", "4c", 0, 0.25, 0.0927], ["In", "4c", 0, 0.25, 0.6194], ["Te", "4a", 0.7733, 0, 0.25], ["S", "4b", 0.25, 0.975, 0]], "relaxed_in": "r²SCAN+rVV10", "starting_structure": "a calculated one, made by putting other elements into a structure from the Materials Project or the Crystallography Open Database and relaxing it with the learned potential PET-OMat"}, "values": {"filled_shells": {"Ag 4d": {"electrons_per_atom": 9.9, "centre_eV": -3.37, "lower_mark_eV": -4.3, "upper_mark_eV": -1.6}, "In 5s": {"electrons_per_atom": 1.0, "centre_eV": -6.25, "lower_mark_eV": -12.2, "upper_mark_eV": -3.0}, "In 5p": {"electrons_per_atom": 1.6, "centre_eV": null, "lower_mark_eV": null, "upper_mark_eV": -1.5}, "Te 5s": {"electrons_per_atom": 1.7, "centre_eV": -10.92, "lower_mark_eV": -11.4, "upper_mark_eV": -7.0}, "Te 5p": {"electrons_per_atom": 4.5, "centre_eV": -2.32, "lower_mark_eV": -4.8, "upper_mark_eV": -0.3}, "S 3p": {"electrons_per_atom": 4.8, "centre_eV": -3.13, "lower_mark_eV": -5.5, "upper_mark_eV": -0.9}}, "shares_within_0.3_eV_of_the_valence_band_top_percent": {"Te 5p": 55, "Ag 4d": 20, "S 3p": 19, "In 5p": 2, "Te 5s": 1, "the rest": 3}, "shares_within_0.3_eV_of_the_conduction_band_bottom_percent": {"In 5s": 25, "Te 5p": 11, "S 3p": 8, "Te 5s": 7, "In 5p": 5, "Ag 4d": 2, "the rest": 41}, "shares_of_the_highest_filled_state_percent": {"Te 5p": 41, "S 3p": 36, "Ag 4d": 19, "In 5p": 1, "Te 5s": 1, "the rest": 2}, "shares_of_the_lowest_empty_state_percent": {"In 5s": 29, "Te 5s": 9, "Te 5p": 6, "In 5p": 4, "S 3p": 3, "Ag 4d": 1, "the rest": 48}}, "ground_state": {"method": "r²SCAN+rVV10", "program": "our DFT code", "energy_above_hull_meV_per_atom": 44, "magnetic_order": "none"}, "notes_on_the_results": {"notes": ["Part of In 5p lies far down, among the s bands, which pull its lower mark down to −12.3 eV, and can pull its centre too, which comes out at −5.08 eV, so neither is given as a value.", "The rest of the states lies in shells that aren't named, such as most elements' outer s, or in no orbital, as between the atoms. At the conduction-band bottom it is so large that the named shells are a poor description. Most metals' empty p shells aren't projected on, so their neighbours' counts and shares take in part of that weight."]}, "run_times": {"this_property": ["Our DFT code, r²SCAN+rVV10 single point with density of states (8 atoms, 6×6×6 k-mesh, 11×11×11 k-mesh for the density of states): 33 s on 16 vCPUs (AMD EPYC)."]}}